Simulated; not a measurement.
{"formula": "Sr2InTaO6", "space_group": "I4/m", "property": "point defect", "of": {"defect": "Sr vacancy"}, "method": {"name": "HSE06 supercell at one k-point, with the atoms held where r²SCAN left them after a search in PBEsol, and corrected for its size", "program": "VASP 6.6.1, with our DFT code for the band gap and the permittivities, and pydefect 0.10.1 for the correction", "known_error": "This sort of defect wasn't checked systematically, but donors' levels deeper than 0.1 eV were 0.3 eV from measured ones on average, and anion vacancies' 0.5 eV; it binds localised holes less deeply than our study in r²SCAN, by up to 2 eV in the widest gaps."}, "notes": ["Charges from +4 to −2 were calculated, in a supercell of 60 atoms whose images lie 9.9 Å apart. There, at one mean-value k-point, away from Γ, VASP relaxed 44 defect structures with PBEsol, and then, with r²SCAN, the best at each charge that the defect held. A relaxation stops, often at its first step in the second functional, once it is predicted to gain under 4 meV more in the first or 8 meV in the second, and that gain is counted. One that runs out of steps may have up to 50 meV left. The size correction (after Kumagai and Oba) uses a static permittivity of 20 to 28 by axis.", "Only the nearest neighbours are listed, so longer bonds may be left out.", "The remaining notes are on the crystal's structure and ground state.", "A real form can lie above another if it is made at high pressure or temperature. DFT can also misrank two forms, as r²SCAN puts rutile above anatase, and hcp Co above bcc.", "In a wide-gap oxide of Ti, V, Nb, Ta, Mo or W, the gap in r²SCAN is typically 0 to 15% below the measured edge of absorption, by our tests."], "caution": "Some of these results are doubtful; see the notes after them.", "structure": {"cell": {"a": 5.707, "c": 8.248}, "sites": [["Sr", "4d", 0, 0.5, 0.25], ["In", "2a", 0, 0, 0], ["Ta", "2b", 0, 0, 0.5], ["O", "4e", 0, 0, 0.2596], ["O", "8h", 0.2063, 0.3144, 0]], "relaxed_in": "r²SCAN", "starting_structure": "a calculated one from the Materials Project"}, "values": {"host_band_gap_eV": 5.9, "stable_charges": [4, 3, 2, -2], "further_charges_may_be_stable": true, "transition_levels": [{"charges": "+4/+3", "above_valence_band_eV": 0.27, "below_conduction_band_eV": 5.63}, {"charges": "+3/+2", "above_valence_band_eV": 0.65, "below_conduction_band_eV": 5.25}, {"charges": "+2/-2", "above_valence_band_eV": 1.03, "below_conduction_band_eV": 4.87}]}, "ground_state": {"method": "r²SCAN", "program": "our DFT code", "energy_above_hull_meV_per_atom": 7, "magnetic_order": "none"}, "notes_on_the_results": {"notes": ["The perfect crystal gains by a distortion that a defect or a carrier set off in another calculation, so it is probably unstable at 0 K, and these numbers are for the undistorted form.", "VASP then ran HSE06 on seven of the defect's structures and on the perfect cell, with the atoms held. Those are the states that were stable in r²SCAN or might become so, and the hybrid hasn't tested any other charge. The valence-band top is the perfect cell's highest level, moved by r²SCAN's step from its k-point to the true top, and the gap of 5.9 eV is HSE06's by our DFT code. These values leave out spin–orbit coupling, which narrows the ground state's gap by 0.04 eV.", "As the Fermi level rises through the gap, the defect's charge goes from +4 to +3, then +2, then −2. (+4/+3) lies 0.27 eV above the valence-band top and 5.63 eV below the conduction-band bottom. (+3/+2) lies 0.65 eV above the valence-band top and 5.25 eV below the conduction-band bottom. (+2/−2) lies 1.03 eV above the valence-band top and 4.87 eV below the conduction-band bottom. It takes more than one electron at once (negative U), and there the charge +1 lies 0.19 eV higher, 0 lies 0.43 eV higher and −1 lies 0.07 eV higher.", "Counting from the valence-band top, the study from r²SCAN's energies, in the same gap, has (+4/+3) at 0.04 eV; (+3/+2) at 0.77 eV; (+2/−1) at 0.88 eV; (−1/−2) at 1.27 eV. That study's energy at a charge of −1 isn't plain r²SCAN's, whose self-interaction tends to spread a carrier. The trapped hole's energy is taken from its orbital, as calculated in the same structure without that carrier.", "At a charge of −2, its 8 nearest O (at first 2.60 to 2.85 Å away) move about 0.15 Å outwards. At a charge of +2, one O atom nearby moves 3.3 Å, into the empty site, and then has 2 O at 1.48 Å. At a charge of +3, with one unpaired electron and 77% of the atoms' spin on two O, one O atom nearby moves 3.3 Å, into the empty site, and then has 2 O at 1.34 to 1.40 Å. At a charge of +4, one O atom nearby moves 3.4 Å, into the empty site, and then has 2 O at 1.47 Å, and 5 atoms have between them formed 3 O–O bonds of 1.47 to 1.52 Å.", "At a charge of +1, HSE06 leaves a force of 1.6 eV/Å, net of any in the perfect cell, on an atom of a localised state that misses being stable by 0.19 eV, so that state might gain up to some tenths of an eV by relaxing. With self-interaction taken out, the study in r²SCAN traps a hole 1.27 eV from the valence-band top, at a charge of −1. Methods can differ by half an eV or more on such a carrier, even on one structure.", "At a charge of +2 and 0 at least one starting structure didn't settle, or rearranged the whole cell, and is left out. At a charge of 0 or above, the vacancy's holes can bond the anions around it in many ways. So further starting structures brought those anions together, or moved one towards the empty site. The most promising new structures, if any, were also relaxed in r²SCAN, and count where it finds them clearly lower. A still lower one isn't ruled out. That near the valence-band top, and at so high a charge, (+4/+3) may not lie in the gap at all, given the error of the correction for the cell's size.", "In the study in r²SCAN, the last hole at a charge of +4 and +3 is bound hardly more deeply, if at all, than one that traps itself in the perfect crystal, which gains 0.67 eV with its self-interaction avoided. So it may belong or pass to the host, and those charges may not be stable. In such a compound of Ta, HSE06's gap may be too wide as well as too narrow, and the levels' depths err with it.", "The remaining notes are on the crystal's structure and ground state.", "The crystal lies 7 meV per atom above another structure of this formula, a measured one (COD 1544359) in space group P2_1/c."]}, "run_times": {"this_property": ["Our DFT code, HSE06 single point with band energies (10 atoms, 4×4×4 k-mesh, bands at 3 k-points): 43 s on 16 vCPUs (AMD EPYC).", "Our DFT code, r²SCAN single point with band energies (10 atoms, 5×5×5 k-mesh, bands at 4 k-points): 7 s on 4 vCPUs (AMD EPYC).", "Our DFT code, r²SCAN DFPT Γ-point phonons, permittivity and Born charges with their ground state (10 atoms, 4×4×4 k-mesh, further k-points of its own for the field's response): 16 s on 16 vCPUs (AMD EPYC).", "pydefect, finite-size charge corrections, 51 runs: 2 to 5 s each on 4 vCPUs, summing to 2.4 min.", "Its runs, timed or not, include those on the perfect crystal, and the semilocal search for the defect's structures."]}}